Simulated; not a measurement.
{"material": "amorphous Si₀.₇Tm₀.₃O₁.₈₅ on GaN", "family": "amorphous insulators on GaN and silicon carbide", "design": {"channel": "GaN", "host": "Si", "guest": "Tm", "share": 0.3, "nitrogen": 0}, "what": "one periodic stack of amorphous Si₀.₇Tm₀.₃O₁.₈₅ and GaN(0001), with two interfaces", "formula": "Ga120Tm12H18N120O83Si28", "method": "Quenched from the melt with the learned potential PET-MAD, and partly relaxed in r²SCAN (our DFT code) with the channel's inner planes held. The barriers use this stack's line-up, HSE06 edges for the channel, and dielectric-dependent PBE0 edges for the vibrating glass. The channel is two mirrored halves, whose backs are capped with hydrogen and face each other across a gap.", "check_against_measurements": {"summary": "Barriers for holes were compared with 18 photoemission values from three groups, mostly of simple oxides on GaN. A change of insulator within one group's values was 0.63 eV off, against 1.03 eV for predicting no change, but among the metal oxides alone it was hardly better than predicting no change. Barriers for electrons failed the same check (1.6 eV off, no better than no change), and oxynitrides, the interface's own dipole and the other properties are unchecked.", "properties": {"barrier for holes": {"bar": "missed, with an error in a change of 0.63 eV, where 0.5 was allowed and predicting no change gives 1.03", "least_change_taken_as_resolved": "0.65 eV"}}, "failed": {"barrier for electrons": "an error in a change of 1.63 eV, against a bar of 0.50 and 1.60 for predicting no change"}}, "known_limit": "Against 12 measured cases on GaN and SiC, ten of this method's conduction edges were within about 0.8 eV, as often high as low. MgO's was about 3 eV too low, and that of an oxide of Al and Ti 1.5 eV too high. So a change in the barrier for electrons between insulators was no better than predicting none. Where our DFT code holds a lanthanide's 4f shell in the core, it uses pslibrary's PAW files with an added f projector. That projector was set by agreement with VASP, so a repeat in VASP isn't wholly independent.", "caveats": ["The learned potential treated Tm as Lu. DFT has Tm with its 4f shell in the core, so the edges leave out any 4f levels.", "By our own rule, a cell is partly crystallised if its cations' strongest Bragg peak is over half a perfect crystal's. Glassy ones have 0.15 to 0.4 of it, and some lie between.", "The hybrid's gaps of these glasses can miss those of real films by about 2 eV either way. Silica's is 9.9 eV against a measured 8.9 (Afanas'ev and Stesmans, 2000), and MgO's barriers on GaN are 2.3 eV for holes and 0.1 for electrons, against a measured 1.2 and 2.8 (Supardan and colleagues, 2019)."], "against_photoemission": "This very pair wasn't compared. In the check's SiO₂ on GaN, the barrier for holes is within 0.1 eV of the median of 2 series of measurements (whose values span 1.2 eV). This design may miss by another amount.", "quench_ps": 13.8, "partly_crystallised": false, "strongest_bragg_peak_of_the_cations": 0.171, "barriers_ev": {"electrons": 3.926, "holes": 1.038}, "r2scan_gap_at_one_k_point_ev": 1.396, "largest_force_left_ev_angstrom": 0.143, "structure_from_learned_potential": {"lattice_angstrom": [[9.567, 5.524, 0.0], [-9.567, 5.524, 0.0], [0.0, 0.0, 46.575]], "sites_fractional": [["Ga", 0.9968, 0.5006, 0.6024], ["Ga", 0.1798, 0.8414, 0.6031], ["Ga", 0.998, 0.9979, 0.6045], ["Ga", 0.1506, 0.3207, 0.6027], ["Ga", 0.3328, 0.6638, 0.6049], ["Ga", 0.3343, 0.1687, 0.6009], ["Ga", 0.4972, 0.5033, 0.6021], ["Ga", 0.6772, 0.8393, 0.5997], ["Ga", 0.5119, 0.0108, 0.6021], ["Ga", 0.6703, 0.3464, 0.602], ["Ga", 0.8313, 0.6725, 0.5987], ["Ga", 0.8317, 0.1622, 0.6027], ["N", 0.1687, 0.6678, 0.5908], ["N", 0.3416, 0.0043, 0.5874], ["N", 0.1645, 0.163, 0.5886], ["N", 0.3221, 0.4931, 0.59], ["N", 0.5017, 0.8338, 0.5911], ["N", 0.4997, 0.3383, 0.589], ["N", 0.6636, 0.6643, 0.5862], ["N", 0.8423, 0.0069, 0.5865], ["N", 0.6717, 0.1795, 0.5883], ["N", 0.8389, 0.51, 0.5873], ["N", 0.007, 0.8364, 0.5906], ["N", 0.9932, 0.335, 0.5884], ["Ga", 0.167, 0.6666, 0.5475], ["Ga", 0.3346, 0.0007, 0.5462], ["Ga", 0.1659, 0.166, 0.5468], ["Ga", 0.3312, 0.4987, 0.5474], ["Ga", 0.4995, 0.8332, 0.5473], ["Ga", 0.5002, 0.3341, 0.5468], ["Ga", 0.6658, 0.6657, 0.5452], ["Ga", 0.8356, 0.002, 0.5457], ["Ga", 0.6678, 0.1687, 0.5467], ["Ga", 0.8342, 0.5007, 0.5458], ["Ga", 0.0019, 0.8351, 0.547], ["Ga", 0.9988, 0.3331, 0.5467], ["N", 0.0, 0.5, 0.5329], ["N", 0.1667, 0.8333, 0.5329], ["N", 0.0, 0.0, 0.5329], ["N", 0.1667, 0.3333, 0.5329], ["N", 0.3333, 0.6667, 0.5329], ["N", 0.3333, 0.1667, 0.5329], ["N", 0.5, 0.5, 0.5329], ["N", 0.6667, 0.8333, 0.5329], ["N", 0.5, 0.0, 0.5329], ["N", 0.6667, 0.3333, 0.5329], ["N", 0.8333, 0.6667, 0.5329], ["N", 0.8333, 0.1667, 0.5329], ["Ga", 0.0, 0.5, 0.4909], ["Ga", 0.1667, 0.8333, 0.4909], ["Ga", 0.0, 0.0, 0.4909], ["Ga", 0.1667, 0.3333, 0.4909], ["Ga", 0.3333, 0.6667, 0.4909], ["Ga", 0.3333, 0.1667, 0.4909], ["Ga", 0.5, 0.5, 0.4909], ["Ga", 0.6667, 0.8333, 0.4909], ["Ga", 0.5, 0.0, 0.4909], ["Ga", 0.6667, 0.3333, 0.4909], ["Ga", 0.8333, 0.6667, 0.4909], ["Ga", 0.8333, 0.1667, 0.4909], ["N", 0.1667, 0.6667, 0.4771], ["N", 0.3333, 1.0, 0.4771], ["N", 0.1667, 0.1667, 0.4771], ["N", 0.3333, 0.5, 0.4771], ["N", 0.5, 0.8333, 0.4771], ["N", 0.5, 0.3333, 0.4771], ["N", 0.6667, 0.6667, 0.4771], ["N", 0.8333, 1.0, 0.4771], ["N", 0.6667, 0.1667, 0.4771], ["N", 0.8333, 0.5, 0.4771], ["N", 0.0, 0.8333, 0.4771], ["N", 1.0, 0.3333, 0.4771], ["Ga", 0.1667, 0.6667, 0.4351], ["Ga", 0.3333, 1.0, 0.4351], ["Ga", 0.1667, 0.1667, 0.4351], ["Ga", 0.3333, 0.5, 0.4351], ["Ga", 0.5, 0.8333, 0.4351], ["Ga", 0.5, 0.3333, 0.4351], ["Ga", 0.6667, 0.6667, 0.4351], ["Ga", 0.8333, 1.0, 0.4351], ["Ga", 0.6667, 0.1667, 0.4351], ["Ga", 0.8333, 0.5, 0.4351], ["Ga", 0.0, 0.8333, 0.4351], ["Ga", 1.0, 0.3333, 0.4351], ["N", 0.0, 0.5, 0.4214], ["N", 0.1667, 0.8333, 0.4214], ["N", 0.0, 0.0, 0.4214], ["N", 0.1667, 0.3333, 0.4214], ["N", 0.3333, 0.6667, 0.4214], ["N", 0.3333, 0.1667, 0.4214], ["N", 0.5, 0.5, 0.4214], ["N", 0.6667, 0.8333, 0.4214], ["N", 0.5, 0.0, 0.4214], ["N", 0.6667, 0.3333, 0.4214], ["N", 0.8333, 0.6667, 0.4214], ["N", 0.8333, 0.1667, 0.4214], ["Ga", 0.0, 0.5, 0.3794], ["Ga", 0.1667, 0.8333, 0.3794], ["Ga", 0.0, 0.0, 0.3794], ["Ga", 0.1667, 0.3333, 0.3794], ["Ga", 0.3333, 0.6667, 0.3794], ["Ga", 0.3333, 0.1667, 0.3794], ["Ga", 0.5, 0.5, 0.3794], ["Ga", 0.6667, 0.8333, 0.3794], ["Ga", 0.5, 0.0, 0.3794], ["Ga", 0.6667, 0.3333, 0.3794], ["Ga", 0.8333, 0.6667, 0.3794], ["Ga", 0.8333, 0.1667, 0.3794], ["N", 0.1667, 0.6667, 0.3656], ["N", 0.3333, 1.0, 0.3656], ["N", 0.1667, 0.1667, 0.3656], ["N", 0.3333, 0.5, 0.3656], ["N", 0.5, 0.8333, 0.3656], ["N", 0.5, 0.3333, 0.3656], ["N", 0.6667, 0.6667, 0.3656], ["N", 0.8333, 1.0, 0.3656], ["N", 0.6667, 0.1667, 0.3656], ["N", 0.8333, 0.5, 0.3656], ["N", 0.0, 0.8333, 0.3656], ["N", 1.0, 0.3333, 0.3656], ["H", 0.3333, 1.0, 0.3437], ["H", 0.1667, 0.1667, 0.3437], ["H", 0.3333, 0.5, 0.3437], ["H", 0.5, 0.8333, 0.3437], ["H", 0.6667, 0.6667, 0.3437], ["H", 0.6667, 0.1667, 0.3437], ["H", 0.8333, 0.5, 0.3437], ["H", 0.0, 0.8333, 0.3437], ["H", 1.0, 0.3333, 0.3437], ["Ga", 0.9979, 0.4971, 0.0078], ["Ga", 0.1707, 0.8353, 0.0072], ["Ga", 0.0021, 0.002, 0.9994], ["Ga", 0.1792, 0.3417, 0.997], ["Ga", 0.3394, 0.6688, 0.0038], ["Ga", 0.3337, 0.1687, 1.0], ["Ga", 0.5097, 0.4992, 0.9984], ["Ga", 0.6662, 0.8322, 0.0001], ["Ga", 0.5072, 0.0032, 0.0005], ["Ga", 0.668, 0.3296, 0.001], ["Ga", 0.8361, 0.667, 0.0001], ["Ga", 0.8427, 0.1633, 0.9981], ["N", 0.1662, 0.6651, 0.015], ["N", 0.3386, 0.0012, 0.0138], ["N", 0.1659, 0.1707, 0.0135], ["N", 0.3447, 0.5037, 0.014], ["N", 0.503, 0.8377, 0.0158], ["N", 0.5033, 0.3321, 0.0146], ["N", 0.6706, 0.6676, 0.0135], ["N", 0.8329, 0.9962, 0.0142], ["N", 0.6759, 0.1669, 0.013], ["N", 0.8335, 0.4987, 0.0154], ["N", 0.0029, 0.8336, 0.0136], ["N", 0.0081, 0.3351, 0.0128], ["Ga", 0.1676, 0.6665, 0.0579], ["Ga", 0.3363, 0.0026, 0.0565], ["Ga", 0.1663, 0.1674, 0.0551], ["Ga", 0.3351, 0.499, 0.0557], ["Ga", 0.5017, 0.8349, 0.0567], ["Ga", 0.5003, 0.3338, 0.0558], ["Ga", 0.666, 0.6665, 0.0554], ["Ga", 0.8327, 0.9992, 0.0555], ["Ga", 0.6686, 0.1669, 0.0554], ["Ga", 0.8314, 0.4997, 0.0571], ["Ga", 0.9982, 0.8337, 0.0563], ["Ga", 0.0012, 0.3307, 0.0559], ["N", 0.0, 0.5, 0.0695], ["N", 0.1667, 0.8333, 0.0695], ["N", 0.0, 0.0, 0.0695], ["N", 0.1667, 0.3333, 0.0695], ["N", 0.3333, 0.6667, 0.0695], ["N", 0.3333, 0.1667, 0.0695], ["N", 0.5, 0.5, 0.0695], ["N", 0.6667, 0.8333, 0.0695], ["N", 0.5, 0.0, 0.0695], ["N", 0.6667, 0.3333, 0.0695], ["N", 0.8333, 0.6667, 0.0695], ["N", 0.8333, 0.1667, 0.0695], ["Ga", 0.0, 0.5, 0.1115], ["Ga", 0.1667, 0.8333, 0.1115], ["Ga", 0.0, 0.0, 0.1115], ["Ga", 0.1667, 0.3333, 0.1115], ["Ga", 0.3333, 0.6667, 0.1115], ["Ga", 0.3333, 0.1667, 0.1115], ["Ga", 0.5, 0.5, 0.1115], ["Ga", 0.6667, 0.8333, 0.1115], ["Ga", 0.5, 0.0, 0.1115], ["Ga", 0.6667, 0.3333, 0.1115], ["Ga", 0.8333, 0.6667, 0.1115], ["Ga", 0.8333, 0.1667, 0.1115], ["N", 0.1667, 0.6667, 0.1253], ["N", 0.3333, 1.0, 0.1253], ["N", 0.1667, 0.1667, 0.1253], ["N", 0.3333, 0.5, 0.1253], ["N", 0.5, 0.8333, 0.1253], ["N", 0.5, 0.3333, 0.1253], ["N", 0.6667, 0.6667, 0.1253], ["N", 0.8333, 1.0, 0.1253], ["N", 0.6667, 0.1667, 0.1253], ["N", 0.8333, 0.5, 0.1253], ["N", 0.0, 0.8333, 0.1253], ["N", 1.0, 0.3333, 0.1253], ["Ga", 0.1667, 0.6667, 0.1673], ["Ga", 0.3333, 1.0, 0.1673], ["Ga", 0.1667, 0.1667, 0.1673], ["Ga", 0.3333, 0.5, 0.1673], ["Ga", 0.5, 0.8333, 0.1673], ["Ga", 0.5, 0.3333, 0.1673], ["Ga", 0.6667, 0.6667, 0.1673], ["Ga", 0.8333, 1.0, 0.1673], ["Ga", 0.6667, 0.1667, 0.1673], ["Ga", 0.8333, 0.5, 0.1673], ["Ga", 0.0, 0.8333, 0.1673], ["Ga", 1.0, 0.3333, 0.1673], ["N", 0.0, 0.5, 0.181], ["N", 0.1667, 0.8333, 0.181], ["N", 0.0, 0.0, 0.181], ["N", 0.1667, 0.3333, 0.181], ["N", 0.3333, 0.6667, 0.181], ["N", 0.3333, 0.1667, 0.181], ["N", 0.5, 0.5, 0.181], ["N", 0.6667, 0.8333, 0.181], ["N", 0.5, 0.0, 0.181], ["N", 0.6667, 0.3333, 0.181], ["N", 0.8333, 0.6667, 0.181], ["N", 0.8333, 0.1667, 0.181], ["Ga", 0.0, 0.5, 0.2231], ["Ga", 0.1667, 0.8333, 0.2231], ["Ga", 0.0, 0.0, 0.2231], ["Ga", 0.1667, 0.3333, 0.2231], ["Ga", 0.3333, 0.6667, 0.2231], ["Ga", 0.3333, 0.1667, 0.2231], ["Ga", 0.5, 0.5, 0.2231], ["Ga", 0.6667, 0.8333, 0.2231], ["Ga", 0.5, 0.0, 0.2231], ["Ga", 0.6667, 0.3333, 0.2231], ["Ga", 0.8333, 0.6667, 0.2231], ["Ga", 0.8333, 0.1667, 0.2231], ["N", 0.1667, 0.6667, 0.2368], ["N", 0.3333, 1.0, 0.2368], ["N", 0.1667, 0.1667, 0.2368], ["N", 0.3333, 0.5, 0.2368], ["N", 0.5, 0.8333, 0.2368], ["N", 0.5, 0.3333, 0.2368], ["N", 0.6667, 0.6667, 0.2368], ["N", 0.8333, 1.0, 0.2368], ["N", 0.6667, 0.1667, 0.2368], ["N", 0.8333, 0.5, 0.2368], ["N", 0.0, 0.8333, 0.2368], ["N", 1.0, 0.3333, 0.2368], ["H", 0.3333, 1.0, 0.2587], ["H", 0.1667, 0.1667, 0.2587], ["H", 0.3333, 0.5, 0.2587], ["H", 0.5, 0.8333, 0.2587], ["H", 0.6667, 0.6667, 0.2587], ["H", 0.6667, 0.1667, 0.2587], ["H", 0.8333, 0.5, 0.2587], ["H", 0.0, 0.8333, 0.2587], ["H", 1.0, 0.3333, 0.2587], ["Tm", 0.1412, 0.6737, 0.6684], ["O", 0.8986, 0.018, 0.7309], ["O", 0.6511, 0.6645, 0.8818], ["O", 0.5136, 0.0769, 0.6429], ["Tm", 0.8645, 0.5783, 0.7309], ["O", 0.0406, 0.0654, 0.8051], ["O", 0.6361, 0.9173, 0.7386], ["O", 0.0665, 0.4821, 0.9089], ["O", 0.2312, 0.3975, 0.7839], ["O", 0.8654, 0.7856, 0.8085], ["O", 0.4262, 0.783, 0.9194], ["Si", 0.8237, 0.4237, 0.6599], ["O", 0.3647, 0.7805, 0.8057], ["O", 0.9321, 0.7524, 0.8741], ["Si", 0.4892, 0.6171, 0.8781], ["O", 0.09, 0.1787, 0.9238], ["Si", 0.5053, 0.4282, 0.8345], ["O", 0.8578, 0.0362, 0.6722], ["Si", 0.459, 0.6378, 0.6605], ["O", 0.8128, 0.2576, 0.9068], ["O", 0.2269, 0.8027, 0.762], ["O", 0.6353, 0.5773, 0.7234], ["O", 0.2366, 0.406, 0.9601], ["Si", 0.4825, 0.4752, 0.7093], ["O", 0.1114, 0.6708, 0.7136], ["Si", 0.6946, 0.4851, 0.9484], ["O", 0.1706, 0.8542, 0.8155], ["O", 0.009, 0.7471, 0.6555], ["O", 0.4369, 0.5237, 0.8471], ["O", 0.6808, 0.3375, 0.9617], ["Si", 0.4902, 0.1431, 0.7654], ["O", 0.3249, 0.6484, 0.6467], ["Si", 0.808, 0.3044, 0.7751], ["O", 0.8536, 0.5057, 0.6891], ["Tm", 0.2503, 0.5576, 0.9294], ["Si", 0.958, 0.4601, 0.8291], ["O", 0.7486, 0.5705, 0.7753], ["O", 0.1367, 0.2025, 0.6879], ["O", 0.4045, 0.0298, 0.7902], ["Si", 0.7899, 0.0226, 0.7532], ["O", 0.3839, 0.8112, 0.7161], ["O", 0.7092, 0.0431, 0.6327], ["O", 0.4591, 0.7427, 0.8682], ["Si", 0.9361, 0.0703, 0.9405], ["O", 0.5168, 0.0685, 0.7379], ["O", 0.6712, 0.5437, 0.8291], ["Si", 0.884, 0.9449, 0.8102], ["O", 0.3938, 0.5267, 0.9052], ["O", 0.4089, 0.3229, 0.8115], ["O", 0.7756, 0.2596, 0.6655], ["Si", 0.9833, 0.8584, 0.6709], ["O", 0.3586, 0.4149, 0.7349], ["Si", 0.4844, 0.8331, 0.9515], ["O", 0.332, 0.7145, 0.9661], ["O", 0.4704, 0.6153, 0.7756], ["Tm", 0.6153, 0.1665, 0.9222], ["O", 0.6057, 0.8053, 0.9626], ["Tm", 0.2328, 0.1979, 0.785], ["Tm", 0.6799, 0.7078, 0.759], ["Si", 0.3973, 0.217, 0.8785], ["O", 0.2664, 0.8122, 0.8804], ["O", 0.5885, 0.7989, 0.666], ["O", 0.0553, 0.032, 0.8744], ["O", 0.7084, 0.4216, 0.6384], ["Tm", 0.8326, 0.8792, 0.8783], ["O", 0.4571, 0.2179, 0.9102], ["Si", 0.5311, 0.9545, 0.7198], ["O", 0.3305, 0.0848, 0.8592], ["O", 0.5411, 0.0088, 0.8912], ["O", 0.8206, 0.7921, 0.6809], ["O", 0.3181, 0.1409, 0.6395], ["Si", 0.9535, 0.3537, 0.8899], ["O", 0.89, 0.4383, 0.7555], ["Si", 0.6595, 0.1012, 0.6597], ["O", 0.0366, 0.9955, 0.6478], ["Tm", 0.3448, 0.3146, 0.9344], ["O", 0.9105, 0.5776, 0.8225], ["O", 0.5443, 0.4764, 0.9592], ["O", 0.982, 0.4924, 0.6432], ["O", 0.4671, 0.341, 0.6943], ["O", 0.711, 0.4745, 0.9151], ["Si", 0.1042, 0.1811, 0.888], ["O", 0.9048, 0.7899, 0.7434], ["Si", 0.7556, 0.871, 0.6623], ["O", 0.4262, 0.5666, 0.6915], ["O", 0.8904, 0.1631, 0.9608], ["Si", 0.2895, 0.8637, 0.7948], ["O", 0.7824, 0.9279, 0.7811], ["O", 0.8072, 0.9478, 0.8386], ["O", 0.033, 0.2708, 0.8768], ["Si", 0.8068, 0.6204, 0.8068], ["O", 0.2638, 0.8698, 0.6404], ["Tm", 0.1494, 0.8876, 0.8583], ["O", 0.3982, 0.2083, 0.7545], ["O", 0.6429, 0.2542, 0.7779], ["Si", 0.9987, 0.9476, 0.732], ["Si", 0.4228, 0.8511, 0.8866], ["O", 0.6066, 0.0219, 0.6897], ["O", 0.278, 0.2654, 0.8865], ["Si", 0.3277, 0.5025, 0.7586], ["Tm", 0.3191, 0.5856, 0.8163], ["O", 0.1198, 0.5176, 0.8294], ["O", 0.783, 0.8336, 0.63], ["O", 0.8685, 0.33, 0.8079], ["O", 0.8299, 0.9851, 0.9155], ["O", 0.8201, 0.1728, 0.7621], ["Tm", 0.2894, 0.164, 0.7102], ["O", 0.9703, 0.9735, 0.9616], ["O", 0.5204, 0.9927, 0.9597], ["O", 0.5054, 0.5561, 0.6391], ["O", 0.3363, 0.023, 0.6881], ["O", 0.5297, 0.3576, 0.8634], ["Si", 0.2414, 0.7172, 0.7356], ["Si", 0.0264, 0.1334, 0.6634], ["O", 0.038, 0.2266, 0.6354], ["O", 0.9006, 0.4208, 0.8629], ["O", 0.0638, 0.9335, 0.7006], ["O", 0.2495, 0.5823, 0.7463], ["Tm", 0.7753, 0.5494, 0.8742], ["Si", 0.351, 0.0302, 0.6545], ["O", 0.8243, 0.6217, 0.9627], ["O", 0.1385, 0.0618, 0.7474], ["O", 0.3215, 0.1655, 0.9625]]}, "structure_after_r2scan": {"lattice_angstrom": [[9.567, 5.524, 0.0], [-9.567, 5.524, 0.0], [0.0, 0.0, 46.575]], "sites_fractional": [["Ga", 0.9941, 0.498, 0.6015], ["Ga", 0.1707, 0.8405, 0.6029], ["Ga", 0.9921, 0.9975, 0.6039], ["Ga", 0.1505, 0.3203, 0.6033], ["Ga", 0.3281, 0.663, 0.6052], ["Ga", 0.3308, 0.168, 0.6011], ["Ga", 0.4979, 0.5076, 0.6022], ["Ga", 0.6727, 0.8347, 0.5987], ["Ga", 0.5062, 0.0085, 0.602], ["Ga", 0.6677, 0.35, 0.6007], ["Ga", 0.8381, 0.6707, 0.6054], ["Ga", 0.8257, 0.1625, 0.6026], ["N", 0.1655, 0.6684, 0.5906], ["N", 0.337, 0.0019, 0.5879], ["N", 0.1616, 0.1624, 0.5885], ["N", 0.3201, 0.4938, 0.5899], ["N", 0.4988, 0.8333, 0.5908], ["N", 0.4953, 0.3389, 0.5889], ["N", 0.6708, 0.6643, 0.5874], ["N", 0.8372, 0.0089, 0.586], ["N", 0.666, 0.1789, 0.5884], ["N", 0.839, 0.5107, 0.587], ["N", 0.0026, 0.8378, 0.5896], ["N", 0.9918, 0.332, 0.5887], ["Ga", 0.1666, 0.667, 0.5476], ["Ga", 0.3336, 0.0001, 0.5465], ["Ga", 0.1652, 0.1658, 0.547], ["Ga", 0.3308, 0.4987, 0.5476], ["Ga", 0.4991, 0.833, 0.5474], ["Ga", 0.4992, 0.3343, 0.5468], ["Ga", 0.6683, 0.6653, 0.5464], ["Ga", 0.8355, 0.0023, 0.5456], ["Ga", 0.6671, 0.1687, 0.5467], ["Ga", 0.8346, 0.5025, 0.5462], ["Ga", 0.9996, 0.8338, 0.5475], ["Ga", 0.9987, 0.3327, 0.5469], ["N", 0.0, 0.5, 0.5329], ["N", 0.1667, 0.8333, 0.5329], ["N", 0.0, 0.0, 0.5329], ["N", 0.1667, 0.3333, 0.5329], ["N", 0.3333, 0.6667, 0.5329], ["N", 0.3333, 0.1667, 0.5329], ["N", 0.5, 0.5, 0.5329], ["N", 0.6667, 0.8333, 0.5329], ["N", 0.5, 0.0, 0.5329], ["N", 0.6667, 0.3333, 0.5329], ["N", 0.8333, 0.6667, 0.5329], ["N", 0.8333, 0.1667, 0.5329], ["Ga", 0.0, 0.5, 0.4909], ["Ga", 0.1667, 0.8333, 0.4909], ["Ga", 0.0, 0.0, 0.4909], ["Ga", 0.1667, 0.3333, 0.4909], ["Ga", 0.3333, 0.6667, 0.4909], ["Ga", 0.3333, 0.1667, 0.4909], ["Ga", 0.5, 0.5, 0.4909], ["Ga", 0.6667, 0.8333, 0.4909], ["Ga", 0.5, 0.0, 0.4909], ["Ga", 0.6667, 0.3333, 0.4909], ["Ga", 0.8333, 0.6667, 0.4909], ["Ga", 0.8333, 0.1667, 0.4909], ["N", 0.1667, 0.6667, 0.4771], ["N", 0.3333, 1.0, 0.4771], ["N", 0.1667, 0.1667, 0.4771], ["N", 0.3333, 0.5, 0.4771], ["N", 0.5, 0.8333, 0.4771], ["N", 0.5, 0.3333, 0.4771], ["N", 0.6667, 0.6667, 0.4771], ["N", 0.8333, 1.0, 0.4771], ["N", 0.6667, 0.1667, 0.4771], ["N", 0.8333, 0.5, 0.4771], ["N", 0.0, 0.8333, 0.4771], ["N", 1.0, 0.3333, 0.4771], ["Ga", 0.1667, 0.6667, 0.4351], ["Ga", 0.3333, 1.0, 0.4351], ["Ga", 0.1667, 0.1667, 0.4351], ["Ga", 0.3333, 0.5, 0.4351], ["Ga", 0.5, 0.8333, 0.4351], ["Ga", 0.5, 0.3333, 0.4351], ["Ga", 0.6667, 0.6667, 0.4351], ["Ga", 0.8333, 1.0, 0.4351], ["Ga", 0.6667, 0.1667, 0.4351], ["Ga", 0.8333, 0.5, 0.4351], ["Ga", 0.0, 0.8333, 0.4351], ["Ga", 1.0, 0.3333, 0.4351], ["N", 0.0, 0.5, 0.4214], ["N", 0.1667, 0.8333, 0.4214], ["N", 0.0, 0.0, 0.4214], ["N", 0.1667, 0.3333, 0.4214], ["N", 0.3333, 0.6667, 0.4214], ["N", 0.3333, 0.1667, 0.4214], ["N", 0.5, 0.5, 0.4214], ["N", 0.6667, 0.8333, 0.4214], ["N", 0.5, 0.0, 0.4214], ["N", 0.6667, 0.3333, 0.4214], ["N", 0.8333, 0.6667, 0.4214], ["N", 0.8333, 0.1667, 0.4214], ["Ga", 0.0, 0.5, 0.3794], ["Ga", 0.1667, 0.8333, 0.3794], ["Ga", 0.0, 0.0, 0.3794], ["Ga", 0.1667, 0.3333, 0.3794], ["Ga", 0.3333, 0.6667, 0.3794], ["Ga", 0.3333, 0.1667, 0.3794], ["Ga", 0.5, 0.5, 0.3794], ["Ga", 0.6667, 0.8333, 0.3794], ["Ga", 0.5, 0.0, 0.3794], ["Ga", 0.6667, 0.3333, 0.3794], ["Ga", 0.8333, 0.6667, 0.3794], ["Ga", 0.8333, 0.1667, 0.3794], ["N", 0.1667, 0.6667, 0.3656], ["N", 0.3333, 1.0, 0.3656], ["N", 0.1667, 0.1667, 0.3656], ["N", 0.3333, 0.5, 0.3656], ["N", 0.5, 0.8333, 0.3656], ["N", 0.5, 0.3333, 0.3656], ["N", 0.6667, 0.6667, 0.3656], ["N", 0.8333, 1.0, 0.3656], ["N", 0.6667, 0.1667, 0.3656], ["N", 0.8333, 0.5, 0.3656], ["N", 0.0, 0.8333, 0.3656], ["N", 1.0, 0.3333, 0.3656], ["H", 0.3333, 1.0, 0.3437], ["H", 0.1667, 0.1667, 0.3437], ["H", 0.3333, 0.5, 0.3437], ["H", 0.5, 0.8333, 0.3437], ["H", 0.6667, 0.6667, 0.3437], ["H", 0.6667, 0.1667, 0.3437], ["H", 0.8333, 0.5, 0.3437], ["H", 0.0, 0.8333, 0.3437], ["H", 1.0, 0.3333, 0.3437], ["Ga", 0.9955, 0.4944, 0.0072], ["Ga", 0.169, 0.8338, 0.0061], ["Ga", 0.9997, 1.0, 0.9988], ["Ga", 0.1763, 0.339, 0.9962], ["Ga", 0.3369, 0.6658, 0.0028], ["Ga", 0.3307, 0.1661, 0.9996], ["Ga", 0.5062, 0.4957, 0.9976], ["Ga", 0.6647, 0.8291, 1.0], ["Ga", 0.5045, 0.9989, 0.9994], ["Ga", 0.6646, 0.3253, 0.0009], ["Ga", 0.8321, 0.6625, 0.9988], ["Ga", 0.8387, 0.1594, 0.997], ["N", 0.1644, 0.6631, 0.0146], ["N", 0.3375, 0.9989, 0.0135], ["N", 0.1629, 0.1684, 0.0135], ["N", 0.3419, 0.5011, 0.0134], ["N", 0.5003, 0.8344, 0.0155], ["N", 0.5006, 0.3296, 0.0144], ["N", 0.668, 0.6639, 0.0132], ["N", 0.8308, 0.9944, 0.0141], ["N", 0.6726, 0.1625, 0.0127], ["N", 0.831, 0.4957, 0.015], ["N", 0.9998, 0.8301, 0.013], ["N", 0.0043, 0.3313, 0.0123], ["Ga", 0.1675, 0.6664, 0.0574], ["Ga", 0.3363, 0.0024, 0.0561], ["Ga", 0.1657, 0.1673, 0.0549], ["Ga", 0.335, 0.4987, 0.0552], ["Ga", 0.5013, 0.8346, 0.0563], ["Ga", 0.4998, 0.3336, 0.0556], ["Ga", 0.6656, 0.666, 0.055], ["Ga", 0.8324, 0.9991, 0.0552], ["Ga", 0.6681, 0.1659, 0.055], ["Ga", 0.8311, 0.4996, 0.0567], ["Ga", 0.9978, 0.8333, 0.0558], ["Ga", 0.0008, 0.3299, 0.0554], ["N", 0.0, 0.5, 0.0695], ["N", 0.1667, 0.8333, 0.0695], ["N", 0.0, 0.0, 0.0695], ["N", 0.1667, 0.3333, 0.0695], ["N", 0.3333, 0.6667, 0.0695], ["N", 0.3333, 0.1667, 0.0695], ["N", 0.5, 0.5, 0.0695], ["N", 0.6667, 0.8333, 0.0695], ["N", 0.5, 0.0, 0.0695], ["N", 0.6667, 0.3333, 0.0695], ["N", 0.8333, 0.6667, 0.0695], ["N", 0.8333, 0.1667, 0.0695], ["Ga", 0.0, 0.5, 0.1115], ["Ga", 0.1667, 0.8333, 0.1115], ["Ga", 0.0, 0.0, 0.1115], ["Ga", 0.1667, 0.3333, 0.1115], ["Ga", 0.3333, 0.6667, 0.1115], ["Ga", 0.3333, 0.1667, 0.1115], ["Ga", 0.5, 0.5, 0.1115], ["Ga", 0.6667, 0.8333, 0.1115], ["Ga", 0.5, 0.0, 0.1115], ["Ga", 0.6667, 0.3333, 0.1115], ["Ga", 0.8333, 0.6667, 0.1115], ["Ga", 0.8333, 0.1667, 0.1115], ["N", 0.1667, 0.6667, 0.1253], ["N", 0.3333, 1.0, 0.1253], ["N", 0.1667, 0.1667, 0.1253], ["N", 0.3333, 0.5, 0.1253], ["N", 0.5, 0.8333, 0.1253], ["N", 0.5, 0.3333, 0.1253], ["N", 0.6667, 0.6667, 0.1253], ["N", 0.8333, 1.0, 0.1253], ["N", 0.6667, 0.1667, 0.1253], ["N", 0.8333, 0.5, 0.1253], ["N", 0.0, 0.8333, 0.1253], ["N", 1.0, 0.3333, 0.1253], ["Ga", 0.1667, 0.6667, 0.1673], ["Ga", 0.3333, 1.0, 0.1673], ["Ga", 0.1667, 0.1667, 0.1673], ["Ga", 0.3333, 0.5, 0.1673], ["Ga", 0.5, 0.8333, 0.1673], ["Ga", 0.5, 0.3333, 0.1673], ["Ga", 0.6667, 0.6667, 0.1673], ["Ga", 0.8333, 1.0, 0.1673], ["Ga", 0.6667, 0.1667, 0.1673], ["Ga", 0.8333, 0.5, 0.1673], ["Ga", 0.0, 0.8333, 0.1673], ["Ga", 1.0, 0.3333, 0.1673], ["N", 0.0, 0.5, 0.181], ["N", 0.1667, 0.8333, 0.181], ["N", 0.0, 0.0, 0.181], ["N", 0.1667, 0.3333, 0.181], ["N", 0.3333, 0.6667, 0.181], ["N", 0.3333, 0.1667, 0.181], ["N", 0.5, 0.5, 0.181], ["N", 0.6667, 0.8333, 0.181], ["N", 0.5, 0.0, 0.181], ["N", 0.6667, 0.3333, 0.181], ["N", 0.8333, 0.6667, 0.181], ["N", 0.8333, 0.1667, 0.181], ["Ga", 0.0, 0.5, 0.2231], ["Ga", 0.1667, 0.8333, 0.2231], ["Ga", 0.0, 0.0, 0.2231], ["Ga", 0.1667, 0.3333, 0.2231], ["Ga", 0.3333, 0.6667, 0.2231], ["Ga", 0.3333, 0.1667, 0.2231], ["Ga", 0.5, 0.5, 0.2231], ["Ga", 0.6667, 0.8333, 0.2231], ["Ga", 0.5, 0.0, 0.2231], ["Ga", 0.6667, 0.3333, 0.2231], ["Ga", 0.8333, 0.6667, 0.2231], ["Ga", 0.8333, 0.1667, 0.2231], ["N", 0.1667, 0.6667, 0.2368], ["N", 0.3333, 1.0, 0.2368], ["N", 0.1667, 0.1667, 0.2368], ["N", 0.3333, 0.5, 0.2368], ["N", 0.5, 0.8333, 0.2368], ["N", 0.5, 0.3333, 0.2368], ["N", 0.6667, 0.6667, 0.2368], ["N", 0.8333, 1.0, 0.2368], ["N", 0.6667, 0.1667, 0.2368], ["N", 0.8333, 0.5, 0.2368], ["N", 0.0, 0.8333, 0.2368], ["N", 1.0, 0.3333, 0.2368], ["H", 0.3333, 1.0, 0.2587], ["H", 0.1667, 0.1667, 0.2587], ["H", 0.3333, 0.5, 0.2587], ["H", 0.5, 0.8333, 0.2587], ["H", 0.6667, 0.6667, 0.2587], ["H", 0.6667, 0.1667, 0.2587], ["H", 0.8333, 0.5, 0.2587], ["H", 0.0, 0.8333, 0.2587], ["H", 1.0, 0.3333, 0.2587], ["Tm", 0.0988, 0.6669, 0.6699], ["O", 0.9101, 0.9937, 0.7295], ["O", 0.641, 0.6386, 0.8814], ["O", 0.4898, 0.051, 0.643], ["Tm", 0.8514, 0.5618, 0.7304], ["O", 0.0299, 0.0179, 0.8031], ["O", 0.6441, 0.9005, 0.7341], ["O", 0.0594, 0.4604, 0.9055], ["O", 0.2128, 0.3332, 0.7754], ["O", 0.8209, 0.7431, 0.8038], ["O", 0.4352, 0.77, 0.9183], ["Si", 0.8103, 0.4303, 0.6581], ["O", 0.3936, 0.8143, 0.8058], ["O", 0.9164, 0.7228, 0.872], ["Si", 0.481, 0.5945, 0.877], ["O", 0.0767, 0.1669, 0.9226], ["Si", 0.4927, 0.4013, 0.8338], ["O", 0.8605, 0.0509, 0.6733], ["Si", 0.4541, 0.6561, 0.6596], ["O", 0.7992, 0.254, 0.9005], ["O", 0.2265, 0.7855, 0.7629], ["O", 0.6475, 0.5849, 0.7214], ["O", 0.226, 0.3987, 0.9591], ["Si", 0.4972, 0.4917, 0.7059], ["O", 0.1091, 0.6508, 0.7149], ["Si", 0.681, 0.4709, 0.9479], ["O", 0.1626, 0.8308, 0.8162], ["O", 0.94, 0.7207, 0.644], ["O", 0.4344, 0.5069, 0.8457], ["O", 0.6701, 0.3255, 0.9617], ["Si", 0.4916, 0.1357, 0.7658], ["O", 0.3123, 0.6536, 0.6466], ["Si", 0.8082, 0.2797, 0.7723], ["O", 0.8693, 0.5315, 0.6854], ["Tm", 0.2419, 0.5508, 0.9271], ["Si", 0.9711, 0.4533, 0.8235], ["O", 0.7253, 0.5319, 0.7725], ["O", 0.136, 0.1838, 0.6894], ["O", 0.3687, 0.0323, 0.7885], ["Si", 0.797, 0.0036, 0.7495], ["O", 0.3823, 0.7956, 0.7168], ["O", 0.7139, 0.0644, 0.6351], ["O", 0.4553, 0.7251, 0.8664], ["Si", 0.9227, 0.0594, 0.9394], ["O", 0.5103, 0.0385, 0.7424], ["O", 0.6623, 0.5035, 0.8281], ["Si", 0.8693, 0.9126, 0.808], ["O", 0.3794, 0.5072, 0.9035], ["O", 0.3938, 0.2938, 0.8117], ["O", 0.7357, 0.2677, 0.6674], ["Si", 0.9431, 0.8355, 0.6662], ["O", 0.3744, 0.4228, 0.731], ["Si", 0.4835, 0.824, 0.9507], ["O", 0.3288, 0.7086, 0.9649], ["O", 0.4539, 0.5841, 0.7785], ["Tm", 0.61, 0.1595, 0.9206], ["O", 0.604, 0.7973, 0.9627], ["Tm", 0.2285, 0.1516, 0.7837], ["Tm", 0.6715, 0.6891, 0.7608], ["Si", 0.3813, 0.1928, 0.8782], ["O", 0.2591, 0.7832, 0.8819], ["O", 0.5754, 0.8218, 0.6635], ["O", 0.0424, 0.0063, 0.8753], ["O", 0.703, 0.4402, 0.6361], ["Tm", 0.8208, 0.8543, 0.8777], ["O", 0.4391, 0.1965, 0.9104], ["Si", 0.5292, 0.9396, 0.7205], ["O", 0.3183, 0.0582, 0.8598], ["O", 0.5323, 0.995, 0.8903], ["O", 0.7924, 0.7967, 0.6796], ["O", 0.3145, 0.1428, 0.6395], ["Si", 0.9473, 0.338, 0.8852], ["O", 0.8696, 0.4068, 0.7506], ["Si", 0.6412, 0.1044, 0.661], ["O", 0.0254, 0.9889, 0.6475], ["Tm", 0.3281, 0.299, 0.9329], ["O", 0.9095, 0.5587, 0.8161], ["O", 0.5317, 0.4641, 0.9585], ["O", 0.9659, 0.4818, 0.6418], ["O", 0.4818, 0.3607, 0.6891], ["O", 0.6944, 0.4513, 0.9147], ["Si", 0.0898, 0.159, 0.8868], ["O", 0.9077, 0.7692, 0.7451], ["Si", 0.7441, 0.8932, 0.6618], ["O", 0.44, 0.5871, 0.6904], ["O", 0.8715, 0.1517, 0.9589], ["Si", 0.2857, 0.8611, 0.7944], ["O", 0.776, 0.9122, 0.779], ["O", 0.7961, 0.916, 0.837], ["O", 0.017, 0.2437, 0.8737], ["Si", 0.7881, 0.5832, 0.8038], ["O", 0.2208, 0.8644, 0.643], ["Tm", 0.1377, 0.8597, 0.859], ["O", 0.4235, 0.2202, 0.7522], ["O", 0.6443, 0.2235, 0.7807], ["Si", 0.0042, 0.9152, 0.7289], ["Si", 0.4205, 0.835, 0.8862], ["O", 0.5998, 0.0287, 0.6915], ["O", 0.2631, 0.2437, 0.8851], ["Si", 0.3174, 0.4706, 0.7584], ["Tm", 0.3483, 0.6199, 0.8172], ["O", 0.1361, 0.5255, 0.8234], ["O", 0.778, 0.8554, 0.6302], ["O", 0.8913, 0.3186, 0.803], ["O", 0.8177, 0.9693, 0.9147], ["O", 0.8229, 0.1538, 0.7572], ["Tm", 0.3121, 0.1877, 0.7106], ["O", 0.9603, 0.9683, 0.9615], ["O", 0.5164, 0.9832, 0.9587], ["O", 0.5059, 0.5833, 0.637], ["O", 0.3357, 0.0307, 0.6889], ["O", 0.5142, 0.3329, 0.8635], ["Si", 0.2404, 0.6986, 0.7364], ["Si", 0.0287, 0.1318, 0.6641], ["O", 0.0523, 0.234, 0.6371], ["O", 0.9122, 0.4122, 0.8573], ["O", 0.0333, 0.8631, 0.6956], ["O", 0.2478, 0.5652, 0.7488], ["Tm", 0.7641, 0.5175, 0.8729], ["Si", 0.3325, 0.0243, 0.6554], ["O", 0.8115, 0.6095, 0.9617], ["O", 0.1526, 0.028, 0.7418], ["O", 0.3052, 0.154, 0.9626]]}, "definitions": "The barrier for holes is the channel's valence edge less the insulator's, and that for electrons is the insulator's conduction edge less the channel's. By our own rule, the glass's valence edge passes over one filled level for every 20 anions, which in oxides usually puts it 0.2 to 0.7 eV under the highest, and with nitrogen can put it further. Its conduction edge passes over up to as many empty levels that are spread over fewer than ten atoms.", "run_times": ["r²SCAN and HSE06 on the channel's crystal in our DFT code (4 atoms): 11 s on 16 vCPUs (Intel Xeon).", "melt, quench and vibrations of the glass with PET-MAD, 6 runs (114 atoms): 1,681 to 2,098 s each on 4 vCPUs (AMD EPYC, Intel Xeon).", "r²SCAN relaxation of the glass in our DFT code, 6 runs (114 atoms): 259 to 914 s each on 16 vCPUs (AMD EPYC, Intel Xeon).", "levels of the glass in our DFT code, once with HSE06 and twice with dielectric-dependent PBE0, 6 runs (114 atoms): 216 to 539 s each on 16 vCPUs (AMD EPYC, Intel Xeon).", "melt and quench of the insulator on the channel with PET-MAD, 10 runs (291 atoms): 1,097 to 1,828 s each on 16 vCPUs (AMD EPYC, Intel Xeon).", "r²SCAN relaxation of the stack in our DFT code, 10 runs (381 atoms): 463 to 1,417 s each on 16 vCPUs (AMD EPYC, Intel Xeon)."]}